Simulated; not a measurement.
{"series": "Pt adatoms on monolayer h-BN, under strain", "what_changes": "the biaxial strain", "about": "These values are gathered from the members' own records, and the series may have further members that aren't given here. A pair of members is compared in the methods that have both. The methods disagree on it if two put it in opposite orders, each by more than any stated margin, and it's otherwise too close to tell if one is within that margin. Signs are counted likewise. A percentage is null where the mean size is within the margin. Agreement between methods doesn't show that they're right.", "quantities": [{"quantity": "barrier for hopping, in the easiest direction, in eV", "methods_and_checks": ["Plane-wave PAW in the DFT code. Sites and paths were searched on a learned potential that was corrected to each member's first method, and were converged in every semilocal one, while any hybrid's values are single points. A barrier for hopping is the highest saddle on the lowest route that was found from the adatom's lowest site to a copy of it, less that site's energy. On flat faces, mostly of metals, r²SCAN+rVV10's barriers have a median error of 26% against 87 measurements, which misses our mark of 20%. Only 9 of them weren't on metals."], "members": [{"member": "no strain", "r²SCAN+rVV10": 0.659, "rev-vdW-DF2": 0.725, "PBEsol": 0.787, "HSE06": 0.693}, {"member": "1.5% of biaxial tension", "r²SCAN+rVV10": 0.686, "rev-vdW-DF2": 0.744, "PBEsol": 0.807, "HSE06": 0.71}, {"member": "3% of biaxial tension", "r²SCAN+rVV10": 0.715, "rev-vdW-DF2": 0.765, "PBEsol": 0.826, "HSE06": 0.727}], "agreement": {"margin": 0.02, "all methods": {"on_each_member's_sign": {"agree": 3, "disagree": 0}, "on_each_pair's_order": {"agree": 1, "disagree": 0, "too_close_to_tell": 2}}, "rev-vdW-DF2 against r²SCAN+rVV10": {"on_each_member's_sign": {"agree": 3, "disagree": 0}, "on_each_pair's_order": {"agree": 2, "disagree": 0, "too_close_to_tell": 1}, "mean_difference": 0.058, "mean_absolute_difference_as_percent_of_the_mean_size": 8.4, "mean_absolute_difference_in_changes_between_members_as_percent_of_their_mean_size": 28.6}, "PBEsol against r²SCAN+rVV10": {"on_each_member's_sign": {"agree": 3, "disagree": 0}, "on_each_pair's_order": {"agree": 1, "disagree": 0, "too_close_to_tell": 2}, "mean_difference": 0.12, "mean_absolute_difference_as_percent_of_the_mean_size": 17.5, "mean_absolute_difference_in_changes_between_members_as_percent_of_their_mean_size": 30.4}, "HSE06 against r²SCAN+rVV10": {"on_each_member's_sign": {"agree": 3, "disagree": 0}, "on_each_pair's_order": {"agree": 1, "disagree": 0, "too_close_to_tell": 2}, "mean_difference": 0.0233, "mean_absolute_difference_as_percent_of_the_mean_size": 3.4, "mean_absolute_difference_in_changes_between_members_as_percent_of_their_mean_size": 39.3}}}, {"quantity": "adsorption energy, in eV", "methods_and_checks": ["Plane-wave PAW in the DFT code. Sites and paths were searched on a learned potential that was corrected to each member's first method, and were converged in every semilocal one, while any hybrid's values are single points. An adsorption energy is from the clean slab and the free atom, and is negative where the atom binds. Against 26 measured adsorption energies of metal atoms, nearly all on metals, r²SCAN+rVV10's median error is 26% (0.53 eV; always guessing the measured median gives 15%), and it binds too strongly in 21. That misses our mark of 10%."], "members": [{"member": "no strain", "r²SCAN+rVV10": -1.706, "rev-vdW-DF2": -1.806, "PBEsol": -2.096, "HSE06+D3(BJ)": -1.492}, {"member": "1.5% of biaxial tension", "r²SCAN+rVV10": -1.808, "rev-vdW-DF2": -1.903, "PBEsol": -2.214, "HSE06+D3(BJ)": -1.585}, {"member": "3% of biaxial tension", "r²SCAN+rVV10": -1.925, "rev-vdW-DF2": -2.015, "PBEsol": -2.345, "HSE06+D3(BJ)": -1.69}], "agreement": {"margin": 0.02, "all methods": {"on_each_member's_sign": {"agree": 3, "disagree": 0}, "on_each_pair's_order": {"agree": 3, "disagree": 0}}, "rev-vdW-DF2 against r²SCAN+rVV10": {"on_each_member's_sign": {"agree": 3, "disagree": 0}, "on_each_pair's_order": {"agree": 3, "disagree": 0}, "mean_difference": -0.095, "mean_absolute_difference_as_percent_of_the_mean_size": 5.2, "mean_absolute_difference_in_changes_between_members_as_percent_of_their_mean_size": 4.6}, "PBEsol against r²SCAN+rVV10": {"on_each_member's_sign": {"agree": 3, "disagree": 0}, "on_each_pair's_order": {"agree": 3, "disagree": 0}, "mean_difference": -0.405, "mean_absolute_difference_as_percent_of_the_mean_size": 22.4, "mean_absolute_difference_in_changes_between_members_as_percent_of_their_mean_size": 13.7}, "HSE06+D3(BJ) against r²SCAN+rVV10": {"on_each_member's_sign": {"agree": 3, "disagree": 0}, "on_each_pair's_order": {"agree": 3, "disagree": 0}, "mean_difference": 0.224, "mean_absolute_difference_as_percent_of_the_mean_size": 12.4, "mean_absolute_difference_in_changes_between_members_as_percent_of_their_mean_size": 9.6}}}]}